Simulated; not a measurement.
{"formula": "LiP4N7", "space_group": "Pmn2_1", "property": "spin–orbit splittings at the band edges", "method": {"name": "r²SCAN with spin–orbit coupling", "program": "dft", "known_error": "In our tests on 11 semiconductors with no atom heavier than tellurium, r²SCAN's split-off energies were typically 5% under the measured ones (in Carrier and Wei, arXiv:cond-mat/0403409), while its gaps are usually too narrow, and its spin splittings have had only one test against measurement (Sakano et al., arXiv:1205.3005)."}, "notes": ["The bands, and so the gap, were made self-consistent with spin–orbit coupling, with no atom moved.", "Coordinates of k are in the reciprocal axes of the conventional cell.", "The remaining notes are on the crystal's structure and ground state.", "The gap in r²SCAN is typically 20 to 30% too narrow, by our tests."], "caution": "The crystal's structure or ground state is in some doubt; see the notes after the results.", "values": {"r²SCAN_gap_without_the_coupling_eV": 4.83, "r²SCAN_gap_with_the_coupling_eV": 4.82, "valence_top_at": "zone-boundary point k = (0.5, 0.5, 0.5)", "conduction_bottom_at": "near k = (0.5, 0.17, 0.36)", "valence_spin_splitting_meV": 0, "valence_spin_splitting_coefficient_α_eV_Å": "under 0.05", "conduction_spin_splitting_meV": 4}, "structure": {"cell": {"a": 12.015, "b": 4.908, "c": 4.646}, "sites": [["Li", "2a", 0, 0.1631, 0], ["P", "4b", 0.1185, 0.6672, 0.2453], ["P", "4b", 0.2497, 0.8228, 0.7168], ["N", "2a", 0, 0.7664, 0.1336], ["N", "4b", 0.1371, 0.7338, 0.5767], ["N", "4b", 0.1401, 0.3528, 0.1636], ["N", "4b", 0.2175, 0.8682, 0.0733]], "relaxed_in": "r²SCAN", "starting_structure": "a calculated one from the Alexandria database"}, "ground_state": {"method": "r²SCAN", "program": "dft", "energy_above_hull_meV_per_atom": 17, "magnetic_order": "none"}, "notes_on_the_results": {"notes": ["Without the coupling, neither edge is a threefold level that lies clear of the other bands, so no split-off energy is given.", "Spins at the valence edge: the band's two branches lie within 1 meV of each other. Near the zone-boundary point k = (0.5, 0.5, 0.5) they have no splitting that is linear in k, or one with a coefficient under 0.05 eV Å.", "Spins at the conduction edge: the band's two branches lie 3.6 meV apart. The edge is a valley away from the k-points at which time reversal makes them meet, so it has no linear coefficient.", "The remaining notes are on the crystal's structure and ground state.", "The crystal lies 17 meV per atom above another structure of this formula, one built by analogy with a form of NaP₄N₇, in space group C2/c."]}, "run_times": {"this_property": ["r²SCAN+SOC single point with band energies (24 atoms, 32 k-points, with a search for the band edges over many further k-points): 2.8 min on 16 vCPUs (Intel Xeon)."]}}